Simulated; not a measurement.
{"formula": "Li4NH", "space_group": "I4_1/a", "property": "lattice thermal conductivity", "of": {"temperature_K": 300}, "method": {"name": "the phonons' Boltzmann equation with three-phonon, four-phonon and isotope scattering, and wave-like tunnelling between branches, on forces from r²SCAN", "program": "The DFT code, phono3py 4.13 and FourPhonon 1.3, with our own scripts for the force constants", "known_error": "In our test of r²SCAN near 300 K on 44 crystals that are bonded in three dimensions, it lay typically 13% above single crystals' measured values and 50% above polycrystals', and one in ten was off by a factor of 2. None of those was a metal or a magnet, or held hydrogen."}, "notes": ["The conductivity is a mean over directions, for the perfect lattice as it is at 0 K, whether or not that survives to this temperature.", "The force constants were fitted to the forces in 118 randomly displaced supercells, with Born charges found by perturbation theory with r²SCAN.", "The strongest bonds set the cubic forces' share, which says little of a loosely held atom.", "The carriers' medians are weighted by the heat that each mode carries, and that of the free path needn't be the product of the other two. These medians follow whichever modes still carry the heat, so more scattering can raise them.", "Branches are counted from the lowest at each wavevector.", "The phonons' mesh has 810 wavevectors, and a listed mode's share of the heat is that of all its equivalent wavevectors together. The modes nearest Γ also stand for the longer waves that the mesh misses, so their shares, and those of the lowest frequencies, depend on the mesh.", "Tunnelling between branches is in the conductivity, and is left out of the shares of the heat and of the medians.", "The grains' walls are taken to scatter every phonon.", "Hydrogen's zero-point motion is large, and its effect on the force constants is left out. In our test, r²SCAN gave LiH 1.5 times its measured conductivity, and NaH 3 times a pressed pellet's.", "Wavevectors q are in the reciprocal axes of the conventional cell.", "The remaining notes are on the crystal's structure and ground state.", "The gap in r²SCAN is typically 20 to 30% too narrow, by our tests."], "values": {"conductivity_W_per_m_K": 7.8, "conductivity_by_axis_W_per_m_K": {"a": 7.9, "b": 7.9, "c": 7.7}, "isotopically_pure_conductivity_W_per_m_K": 7.9, "conductivity_in_100_nm_grains_W_per_m_K": 6.2, "frequency_below_which_heat_is_carried_in_100_nm_grains_cm-1": {"50%": 125, "90%": 314}, "percent_of_heat_by_the_lowest_three_branches_in_100_nm_grains": 70, "lattice_thermal_diffusivity_mm2_per_s": 2.7, "isochoric_heat_capacity_MJ_per_m3_K": 2.87, "heat_carriers": {"median_free_path_nm": 17, "median_speed_km_per_s": 5.3, "median_lifetime_ps": 2.7, "percent_of_heat_capacity_that_carries_half_the_heat": 1.2}, "frequency_below_which_heat_is_carried_cm-1": {"50%": 105, "90%": 282}, "percent_of_heat_by_frequency_cm-1": {"0 to 50": 11, "50 to 100": 34, "100 to 150": 24, "150 to 200": 9, "200 to 250": 7, "250 to 300": 5, "300 to 350": 3, "350 to 400": 2, "over 400": 4}, "percent_of_heat_by_branch": {"1": 27, "2": 24, "3": 25, "4": 3, "5": 3, "6": 3, "7 to 36": 14}, "modes_that_carry_the_most_heat": [{"branch": 3, "at": "q = (1/9, 0, 0)", "equivalent_wavevectors": 4, "frequency_cm-1": 67, "speed_km_per_s": 8.7, "lifetime_ps": 13, "percent_of_heat": 5.0}, {"branch": 3, "at": "q = (1/9, 0, 1/5)", "equivalent_wavevectors": 8, "frequency_cm-1": 92, "speed_km_per_s": 8.9, "lifetime_ps": 5.5, "percent_of_heat": 3.5}, {"branch": 1, "at": "q = (1/9, 0, 0)", "equivalent_wavevectors": 4, "frequency_cm-1": 16, "speed_km_per_s": 7.8, "lifetime_ps": 11, "percent_of_heat": 3.5}, {"branch": 2, "at": "q = (1/9, 0, 1/5)", "equivalent_wavevectors": 8, "frequency_cm-1": 62, "speed_km_per_s": 6.0, "lifetime_ps": 12, "percent_of_heat": 3.4}, {"branch": 3, "at": "q = (0, 0, 1/5)", "equivalent_wavevectors": 2, "frequency_cm-1": 69, "speed_km_per_s": 10, "lifetime_ps": 12, "percent_of_heat": 2.5}, {"branch": 3, "at": "q = (1/9, 1/9, 0)", "equivalent_wavevectors": 4, "frequency_cm-1": 80, "speed_km_per_s": 8.1, "lifetime_ps": 7.8, "percent_of_heat": 2.1}, {"branch": 2, "at": "q = (1/9, 0, 0)", "equivalent_wavevectors": 4, "frequency_cm-1": 41, "speed_km_per_s": 5.3, "lifetime_ps": 15, "percent_of_heat": 2.1}, {"branch": 1, "at": "q = (1/9, 1/9, 0)", "equivalent_wavevectors": 4, "frequency_cm-1": 53, "speed_km_per_s": 8.4, "lifetime_ps": 6.2, "percent_of_heat": 1.9}], "heat_capacity_weighted_anharmonic_linewidth_percent_of_frequency": 3.2, "cubic_forces_at_classical_thermal_displacements_percent_of_harmonic": 22, "four_phonon_percent_of_heat_carrying_phonons_scattering": 12, "tunnelling_percent_of_conductivity": 11}, "structure": {"origin_choice": 2, "cell": {"a": 4.831, "c": 9.832}, "sites": [["Li", "16f", 0.1922, 0.0441, 0.2824], ["N", "4a", 0, 0.25, 0.125], ["H", "4b", 0, 0.25, 0.625]], "relaxed_in": "r²SCAN", "starting_structure": "a measured one from the Crystallography Open Database"}, "ground_state": {"method": "r²SCAN", "program": "dft", "energy_above_hull_meV_per_atom": 0, "magnetic_order": "none"}, "notes_on_the_results": {"notes": ["The conductivity would be 14% higher without four-phonon scattering, and unchanged in the relaxation-time approximation.", "Our own correction for the longest sound waves, which phono3py's mesh samples poorly, gives 12% of the conductivity.", "Tunnelling isn't calculated again for the mean values without four-phonon scattering, with one isotope of each element and in grains, but is held at 0.83 W/(m K).", "By the fitted force constants, the lowest optical mode at Γ is 172 cm⁻¹, with 100% of its kinetic energy on Li; and the lowest mode of the waves that double the cell, at q = (1/2, 0, 1/2), is 86 cm⁻¹, moving the atoms mostly perpendicular to c, with 75% of its kinetic energy on Li and 23% on N.", "A separate calculation of its harmonic spectrum, by frozen waves, found no imaginary mode at its own wavevectors."]}, "run_times": {"this_property": ["Drawing of randomly displaced supercells: 2 s on 4 vCPUs (AMD EPYC).", "r²SCAN single point, 34 runs (60 atoms): from 5 s to 11 s (both of those: 2×2×2 k-mesh) on 16 vCPUs (AMD EPYC), summing to 4.0 min.", "r²SCAN single point, 88 runs: from 6 s (36 atoms, 2×2×2 k-mesh) to 16 s (60 atoms, 6 k-points) on 4 vCPUs (AMD EPYC), summing to 15 min.", "r²SCAN DFPT permittivity and Born charges with their ground state (12 atoms, 128 k-points, further k-points of its own for the field's response): 6 s on 16 vCPUs (AMD EPYC).", "phono3py and FourPhonon, phonon Boltzmann transport with three-phonon scattering and randomly sampled four-phonon processes, after a fit of force constants to given forces (12 atoms, 810 three-phonon q-points): 3.5 min on 16 vCPUs (Intel Xeon).", "Together these used 3.0 vCPU-hours."]}}